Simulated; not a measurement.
{"material": "amorphous Sn₂Ta₂O₉ on GaN", "family": "amorphous insulators on GaN and silicon carbide", "design": {"channel": "GaN", "host": "Ta", "guest": "Sn", "share": 0.5, "nitrogen": 0}, "what": "one periodic stack of amorphous Sn₂Ta₂O₉ and GaN(0001), with two interfaces", "formula": "Ga120Sn16Ta16H18N120O81", "method": "Quenched from the melt with the learned potential PET-MAD, and partly relaxed in r²SCAN with the channel's inner planes held. The barriers use this stack's line-up, HSE06 edges for the channel, and dielectric-dependent PBE0 edges for the vibrating glass. The channel is two mirrored halves, whose backs are capped with hydrogen and face each other across a gap.", "check_against_measurements": {"summary": "Barriers for holes were compared with 18 photoemission values from three groups, mostly of simple oxides on GaN. A change of insulator within one group's values was 0.63 eV off, against 1.03 eV for predicting no change, but among the metal oxides alone it was hardly better than predicting no change. Barriers for electrons failed the same check (1.6 eV off, no better than no change), and oxynitrides, the interface's own dipole and the other properties are unchecked.", "properties": {"barrier for holes": {"bar": "missed, with an error in a change of 0.63 eV, where 0.5 was allowed and predicting no change gives 1.03", "least_change_taken_as_resolved": "0.65 eV"}}, "failed": {"barrier for electrons": "an error in a change of 1.63 eV, against a bar of 0.50 and 1.60 for predicting no change"}}, "known_limit": "Against 12 measured cases on GaN and SiC, ten of this method's conduction edges were within about 0.8 eV, as often high as low. MgO's was about 3 eV too low, and that of an oxide of Al and Ti 1.5 eV too high. So a change in the barrier for electrons between insulators was no better than predicting none.", "caveats": ["By our own rule, a cell is partly crystallised if its cations' strongest Bragg peak is over half a perfect crystal's. Glassy ones have 0.15 to 0.4 of it, and some lie between.", "The hybrid's gaps of these glasses can miss those of real films by about 2 eV either way. Silica's is 9.9 eV against a measured 8.9 (Afanas'ev and Stesmans, 2000), and MgO's barriers on GaN are 2.3 eV for holes and 0.1 for electrons, against a measured 1.2 and 2.8 (Supardan and colleagues, 2019)."], "against_photoemission": "This very pair wasn't compared. In the check's Ta₂O₅ on GaN, the insulator's conduction edge over the channel's valence edge is 0.78 eV above one group's measured value, and the barrier for holes is 0.44 eV above one group's measured value. This design may miss by another amount.", "quench_ps": 13.8, "partly_crystallised": false, "strongest_bragg_peak_of_the_cations": 0.262, "barriers_ev": {"electrons": -0.104, "holes": 1.523}, "r2scan_gap_at_one_k_point_ev": 1.749, "largest_force_left_ev_angstrom": 0.267, "structure_from_learned_potential": {"lattice_angstrom": [[9.567, 5.524, 0.0], [-9.567, 5.524, 0.0], [0.0, 0.0, 47.148]], "sites_fractional": [["Ga", 0.9995, 0.5035, 0.5962], ["Ga", 0.1687, 0.8374, 0.5932], ["Ga", 0.006, 0.0056, 0.5926], ["Ga", 0.1707, 0.3364, 0.5954], ["Ga", 0.3349, 0.6693, 0.5929], ["Ga", 0.3335, 0.1715, 0.599], ["Ga", 0.5024, 0.502, 0.5955], ["Ga", 0.6688, 0.8352, 0.5936], ["Ga", 0.4948, 0.9971, 0.5964], ["Ga", 0.6677, 0.3328, 0.5958], ["Ga", 0.8371, 0.6702, 0.5957], ["Ga", 0.8356, 0.1699, 0.5977], ["N", 0.1659, 0.6671, 0.5815], ["N", 0.3345, 0.0077, 0.5817], ["N", 0.173, 0.1726, 0.5809], ["N", 0.336, 0.5021, 0.5809], ["N", 0.5019, 0.8368, 0.5805], ["N", 0.5013, 0.3346, 0.5828], ["N", 0.6696, 0.6672, 0.5813], ["N", 0.836, 0.0052, 0.5823], ["N", 0.6664, 0.1636, 0.5828], ["N", 0.8329, 0.501, 0.5819], ["N", 0.0009, 0.8352, 0.58], ["N", 0.0018, 0.3362, 0.5828], ["Ga", 0.1659, 0.6662, 0.54], ["Ga", 0.3341, 0.0024, 0.5406], ["Ga", 0.1691, 0.168, 0.5401], ["Ga", 0.3338, 0.4997, 0.54], ["Ga", 0.5003, 0.8345, 0.5398], ["Ga", 0.4996, 0.3328, 0.5411], ["Ga", 0.6671, 0.6661, 0.5402], ["Ga", 0.8337, 0.0014, 0.5404], ["Ga", 0.6666, 0.1657, 0.5411], ["Ga", 0.8331, 0.5001, 0.5406], ["Ga", 0.9997, 0.833, 0.5395], ["Ga", 0.0002, 0.3335, 0.541], ["N", 0.0, 0.5, 0.5264], ["N", 0.1667, 0.8333, 0.5264], ["N", 0.0, 0.0, 0.5264], ["N", 0.1667, 0.3333, 0.5264], ["N", 0.3333, 0.6667, 0.5264], ["N", 0.3333, 0.1667, 0.5264], ["N", 0.5, 0.5, 0.5264], ["N", 0.6667, 0.8333, 0.5264], ["N", 0.5, 0.0, 0.5264], ["N", 0.6667, 0.3333, 0.5264], ["N", 0.8333, 0.6667, 0.5264], ["N", 0.8333, 0.1667, 0.5264], ["Ga", 0.0, 0.5, 0.4849], ["Ga", 0.1667, 0.8333, 0.4849], ["Ga", 0.0, 0.0, 0.4849], ["Ga", 0.1667, 0.3333, 0.4849], ["Ga", 0.3333, 0.6667, 0.4849], ["Ga", 0.3333, 0.1667, 0.4849], ["Ga", 0.5, 0.5, 0.4849], ["Ga", 0.6667, 0.8333, 0.4849], ["Ga", 0.5, 0.0, 0.4849], ["Ga", 0.6667, 0.3333, 0.4849], ["Ga", 0.8333, 0.6667, 0.4849], ["Ga", 0.8333, 0.1667, 0.4849], ["N", 0.1667, 0.6667, 0.4714], ["N", 0.3333, 1.0, 0.4714], ["N", 0.1667, 0.1667, 0.4714], ["N", 0.3333, 0.5, 0.4714], ["N", 0.5, 0.8333, 0.4714], ["N", 0.5, 0.3333, 0.4714], ["N", 0.6667, 0.6667, 0.4714], ["N", 0.8333, 1.0, 0.4714], ["N", 0.6667, 0.1667, 0.4714], ["N", 0.8333, 0.5, 0.4714], ["N", 0.0, 0.8333, 0.4714], ["N", 1.0, 0.3333, 0.4714], ["Ga", 0.1667, 0.6667, 0.4298], ["Ga", 0.3333, 1.0, 0.4298], ["Ga", 0.1667, 0.1667, 0.4298], ["Ga", 0.3333, 0.5, 0.4298], ["Ga", 0.5, 0.8333, 0.4298], ["Ga", 0.5, 0.3333, 0.4298], ["Ga", 0.6667, 0.6667, 0.4298], ["Ga", 0.8333, 1.0, 0.4298], ["Ga", 0.6667, 0.1667, 0.4298], ["Ga", 0.8333, 0.5, 0.4298], ["Ga", 0.0, 0.8333, 0.4298], ["Ga", 1.0, 0.3333, 0.4298], ["N", 0.0, 0.5, 0.4163], ["N", 0.1667, 0.8333, 0.4163], ["N", 0.0, 0.0, 0.4163], ["N", 0.1667, 0.3333, 0.4163], ["N", 0.3333, 0.6667, 0.4163], ["N", 0.3333, 0.1667, 0.4163], ["N", 0.5, 0.5, 0.4163], ["N", 0.6667, 0.8333, 0.4163], ["N", 0.5, 0.0, 0.4163], ["N", 0.6667, 0.3333, 0.4163], ["N", 0.8333, 0.6667, 0.4163], ["N", 0.8333, 0.1667, 0.4163], ["Ga", 0.0, 0.5, 0.3748], ["Ga", 0.1667, 0.8333, 0.3748], ["Ga", 0.0, 0.0, 0.3748], ["Ga", 0.1667, 0.3333, 0.3748], ["Ga", 0.3333, 0.6667, 0.3748], ["Ga", 0.3333, 0.1667, 0.3748], ["Ga", 0.5, 0.5, 0.3748], ["Ga", 0.6667, 0.8333, 0.3748], ["Ga", 0.5, 0.0, 0.3748], ["Ga", 0.6667, 0.3333, 0.3748], ["Ga", 0.8333, 0.6667, 0.3748], ["Ga", 0.8333, 0.1667, 0.3748], ["N", 0.1667, 0.6667, 0.3612], ["N", 0.3333, 1.0, 0.3612], ["N", 0.1667, 0.1667, 0.3612], ["N", 0.3333, 0.5, 0.3612], ["N", 0.5, 0.8333, 0.3612], ["N", 0.5, 0.3333, 0.3612], ["N", 0.6667, 0.6667, 0.3612], ["N", 0.8333, 1.0, 0.3612], ["N", 0.6667, 0.1667, 0.3612], ["N", 0.8333, 0.5, 0.3612], ["N", 0.0, 0.8333, 0.3612], ["N", 1.0, 0.3333, 0.3612], ["H", 0.3333, 1.0, 0.3395], ["H", 0.1667, 0.1667, 0.3395], ["H", 0.3333, 0.5, 0.3395], ["H", 0.5, 0.8333, 0.3395], ["H", 0.6667, 0.6667, 0.3395], ["H", 0.6667, 0.1667, 0.3395], ["H", 0.8333, 0.5, 0.3395], ["H", 0.0, 0.8333, 0.3395], ["H", 1.0, 0.3333, 0.3395], ["Ga", 0.9942, 0.4993, 0.002], ["Ga", 0.1625, 0.8302, 0.0019], ["Ga", 0.999, 0.9977, 0.0003], ["Ga", 0.1589, 0.3307, 0.0012], ["Ga", 0.3255, 0.6631, 1.0], ["Ga", 0.3316, 0.1647, 0.9994], ["Ga", 0.4949, 0.5037, 0.998], ["Ga", 0.6658, 0.8316, 0.0006], ["Ga", 0.4979, 0.9964, 0.0015], ["Ga", 0.6629, 0.3282, 0.9973], ["Ga", 0.826, 0.6629, 0.9999], ["Ga", 0.8284, 0.1639, 0.0023], ["N", 0.1618, 0.6645, 0.0147], ["N", 0.3307, 0.9975, 0.014], ["N", 0.1644, 0.1657, 0.0134], ["N", 0.3272, 0.4971, 0.0133], ["N", 0.4957, 0.8267, 0.0136], ["N", 0.4982, 0.3357, 0.0113], ["N", 0.6605, 0.6637, 0.0143], ["N", 0.8336, 0.9993, 0.0141], ["N", 0.6629, 0.1647, 0.0147], ["N", 0.8256, 0.4949, 0.0135], ["N", 0.9953, 0.8308, 0.0139], ["N", 0.9935, 0.332, 0.015], ["Ga", 0.1664, 0.6663, 0.0556], ["Ga", 0.3333, 0.0001, 0.0552], ["Ga", 0.1667, 0.1665, 0.0549], ["Ga", 0.3334, 0.4999, 0.0547], ["Ga", 0.4996, 0.8321, 0.0549], ["Ga", 0.5006, 0.3345, 0.0536], ["Ga", 0.6656, 0.6659, 0.0549], ["Ga", 0.8336, 0.9998, 0.0553], ["Ga", 0.6664, 0.1673, 0.0553], ["Ga", 0.8315, 0.4988, 0.0547], ["Ga", 0.9988, 0.8327, 0.0551], ["Ga", 0.9993, 0.3333, 0.0557], ["N", 0.0, 0.5, 0.0687], ["N", 0.1667, 0.8333, 0.0687], ["N", 0.0, 0.0, 0.0687], ["N", 0.1667, 0.3333, 0.0687], ["N", 0.3333, 0.6667, 0.0687], ["N", 0.3333, 0.1667, 0.0687], ["N", 0.5, 0.5, 0.0687], ["N", 0.6667, 0.8333, 0.0687], ["N", 0.5, 0.0, 0.0687], ["N", 0.6667, 0.3333, 0.0687], ["N", 0.8333, 0.6667, 0.0687], ["N", 0.8333, 0.1667, 0.0687], ["Ga", 0.0, 0.5, 0.1102], ["Ga", 0.1667, 0.8333, 0.1102], ["Ga", 0.0, 0.0, 0.1102], ["Ga", 0.1667, 0.3333, 0.1102], ["Ga", 0.3333, 0.6667, 0.1102], ["Ga", 0.3333, 0.1667, 0.1102], ["Ga", 0.5, 0.5, 0.1102], ["Ga", 0.6667, 0.8333, 0.1102], ["Ga", 0.5, 0.0, 0.1102], ["Ga", 0.6667, 0.3333, 0.1102], ["Ga", 0.8333, 0.6667, 0.1102], ["Ga", 0.8333, 0.1667, 0.1102], ["N", 0.1667, 0.6667, 0.1237], ["N", 0.3333, 1.0, 0.1237], ["N", 0.1667, 0.1667, 0.1237], ["N", 0.3333, 0.5, 0.1237], ["N", 0.5, 0.8333, 0.1237], ["N", 0.5, 0.3333, 0.1237], ["N", 0.6667, 0.6667, 0.1237], ["N", 0.8333, 1.0, 0.1237], ["N", 0.6667, 0.1667, 0.1237], ["N", 0.8333, 0.5, 0.1237], ["N", 0.0, 0.8333, 0.1237], ["N", 1.0, 0.3333, 0.1237], ["Ga", 0.1667, 0.6667, 0.1653], ["Ga", 0.3333, 1.0, 0.1653], ["Ga", 0.1667, 0.1667, 0.1653], ["Ga", 0.3333, 0.5, 0.1653], ["Ga", 0.5, 0.8333, 0.1653], ["Ga", 0.5, 0.3333, 0.1653], ["Ga", 0.6667, 0.6667, 0.1653], ["Ga", 0.8333, 1.0, 0.1653], ["Ga", 0.6667, 0.1667, 0.1653], ["Ga", 0.8333, 0.5, 0.1653], ["Ga", 0.0, 0.8333, 0.1653], ["Ga", 1.0, 0.3333, 0.1653], ["N", 0.0, 0.5, 0.1788], ["N", 0.1667, 0.8333, 0.1788], ["N", 0.0, 0.0, 0.1788], ["N", 0.1667, 0.3333, 0.1788], ["N", 0.3333, 0.6667, 0.1788], ["N", 0.3333, 0.1667, 0.1788], ["N", 0.5, 0.5, 0.1788], ["N", 0.6667, 0.8333, 0.1788], ["N", 0.5, 0.0, 0.1788], ["N", 0.6667, 0.3333, 0.1788], ["N", 0.8333, 0.6667, 0.1788], ["N", 0.8333, 0.1667, 0.1788], ["Ga", 0.0, 0.5, 0.2203], ["Ga", 0.1667, 0.8333, 0.2203], ["Ga", 0.0, 0.0, 0.2203], ["Ga", 0.1667, 0.3333, 0.2203], ["Ga", 0.3333, 0.6667, 0.2203], ["Ga", 0.3333, 0.1667, 0.2203], ["Ga", 0.5, 0.5, 0.2203], ["Ga", 0.6667, 0.8333, 0.2203], ["Ga", 0.5, 0.0, 0.2203], ["Ga", 0.6667, 0.3333, 0.2203], ["Ga", 0.8333, 0.6667, 0.2203], ["Ga", 0.8333, 0.1667, 0.2203], ["N", 0.1667, 0.6667, 0.2339], ["N", 0.3333, 1.0, 0.2339], ["N", 0.1667, 0.1667, 0.2339], ["N", 0.3333, 0.5, 0.2339], ["N", 0.5, 0.8333, 0.2339], ["N", 0.5, 0.3333, 0.2339], ["N", 0.6667, 0.6667, 0.2339], ["N", 0.8333, 1.0, 0.2339], ["N", 0.6667, 0.1667, 0.2339], ["N", 0.8333, 0.5, 0.2339], ["N", 0.0, 0.8333, 0.2339], ["N", 1.0, 0.3333, 0.2339], ["H", 0.3333, 1.0, 0.2556], ["H", 0.1667, 0.1667, 0.2556], ["H", 0.3333, 0.5, 0.2556], ["H", 0.5, 0.8333, 0.2556], ["H", 0.6667, 0.6667, 0.2556], ["H", 0.6667, 0.1667, 0.2556], ["H", 0.8333, 0.5, 0.2556], ["H", 0.0, 0.8333, 0.2556], ["H", 1.0, 0.3333, 0.2556], ["Sn", 0.0424, 0.0696, 0.7883], ["O", 0.4347, 0.0559, 0.684], ["O", 0.9685, 0.6243, 0.9146], ["O", 0.3541, 0.2005, 0.6388], ["O", 0.073, 0.7323, 0.8057], ["Sn", 0.233, 0.5638, 0.7021], ["Ta", 0.6182, 0.1232, 0.9361], ["O", 0.1491, 0.8197, 0.9624], ["O", 0.1852, 0.5302, 0.8355], ["O", 0.0104, 0.1231, 0.7506], ["O", 0.689, 0.536, 0.9095], ["O", 0.4719, 0.0675, 0.9109], ["Ta", 0.9872, 0.3463, 0.9405], ["O", 0.1497, 0.5725, 0.7793], ["O", 0.7479, 0.7543, 0.7252], ["O", 0.9742, 0.4953, 0.6354], ["Ta", 0.0393, 0.8291, 0.8345], ["O", 0.3438, 0.508, 0.6777], ["O", 0.8347, 0.0948, 0.707], ["O", 0.5061, 0.2568, 0.8077], ["O", 0.6497, 0.9505, 0.8118], ["O", 0.3519, 0.6735, 0.6317], ["O", 0.6807, 0.3201, 0.6344], ["O", 0.2811, 0.6536, 0.9615], ["O", 0.8359, 0.4307, 0.8026], ["Ta", 0.8762, 0.3452, 0.6596], ["O", 0.2745, 0.3968, 0.7946], ["O", 0.4906, 0.8724, 0.8657], ["O", 0.4894, 0.5551, 0.9598], ["O", 0.0423, 0.0174, 0.6306], ["O", 0.6511, 0.7396, 0.8523], ["Sn", 0.1795, 0.0046, 0.9388], ["Ta", 0.8279, 0.563, 0.884], ["Ta", 0.284, 0.3137, 0.6656], ["O", 0.4374, 0.0724, 0.8546], ["Sn", 0.2466, 0.7124, 0.8142], ["O", 0.0399, 0.2875, 0.866], ["Ta", 0.6722, 0.4156, 0.8177], ["O", 0.8306, 0.5729, 0.7545], ["O", 0.7298, 0.31, 0.6846], ["Sn", 0.6805, 0.6684, 0.9376], ["O", 0.8729, 0.7015, 0.6338], ["Sn", 0.7468, 0.8944, 0.6994], ["O", 0.1797, 0.8678, 0.9113], ["O", 0.027, 0.4022, 0.6894], ["Sn", 0.9493, 0.4956, 0.7679], ["O", 0.4148, 0.6817, 0.7993], ["O", 0.6492, 0.2751, 0.9599], ["Sn", 0.338, 0.9072, 0.8834], ["Sn", 0.5374, 0.243, 0.6657], ["Sn", 0.3263, 0.5436, 0.764], ["O", 0.5221, 0.9889, 0.9637], ["Sn", 0.8512, 0.0062, 0.9381], ["O", 0.7234, 0.796, 0.7773], ["Ta", 0.1699, 0.2578, 0.891], ["O", 0.9038, 0.4558, 0.8709], ["O", 0.345, 0.6794, 0.7345], ["O", 0.8863, 0.8843, 0.6776], ["O", 0.192, 0.3295, 0.6335], ["O", 0.1976, 0.7879, 0.8524], ["Sn", 0.354, 0.5848, 0.9301], ["O", 0.9436, 0.8943, 0.811], ["Ta", 0.305, 0.8979, 0.6632], ["O", 0.8058, 0.6407, 0.9624], ["Ta", 0.6969, 0.6395, 0.7565], ["O", 0.1208, 0.3368, 0.9635], ["Ta", 0.1355, 0.6831, 0.9331], ["O", 0.396, 0.9296, 0.81], ["O", 0.1929, 0.4074, 0.733], ["O", 0.2255, 0.0845, 0.7858], ["O", 0.6505, 0.8123, 0.632], ["O", 0.6591, 0.5655, 0.802], ["Ta", 0.1726, 0.3594, 0.8278], ["O", 0.163, 0.8415, 0.632], ["O", 0.2687, 0.3077, 0.8547], ["O", 0.8345, 0.1613, 0.9622], ["O", 0.5048, 0.5362, 0.7542], ["O", 0.5391, 0.6916, 0.9116], ["O", 0.8112, 0.274, 0.9148], ["O", 0.9291, 0.3353, 0.7452], ["O", 0.6791, 0.4609, 0.8552], ["O", 0.4464, 0.3335, 0.6851], ["O", 0.1483, 0.9068, 0.6802], ["Ta", 0.5849, 0.0286, 0.8376], ["O", 0.2656, 0.7315, 0.6808], ["Sn", 0.3386, 0.0782, 0.8176], ["O", 0.8488, 0.1943, 0.6376], ["O", 0.5579, 0.7791, 0.6858], ["Ta", 0.4957, 0.6728, 0.6509], ["O", 0.3262, 0.1479, 0.9612], ["O", 0.0117, 0.9999, 0.9596], ["O", 0.1365, 0.228, 0.6916], ["O", 0.0138, 0.1995, 0.8124], ["O", 0.5013, 0.5169, 0.6352], ["Sn", 0.6156, 0.7532, 0.8124], ["Ta", 0.0076, 0.2438, 0.7226], ["O", 0.9122, 0.734, 0.864], ["O", 0.3018, 0.4022, 0.9119], ["O", 0.6813, 0.9959, 0.9186], ["Sn", 0.8477, 0.2576, 0.8719], ["O", 0.7118, 0.8425, 0.9628], ["O", 0.7444, 0.0488, 0.8646], ["O", 0.4453, 0.9644, 0.6338], ["O", 0.8108, 0.8502, 0.91], ["O", 0.1721, 0.0127, 0.8436], ["O", 0.3051, 0.7392, 0.9108], ["Sn", 0.6543, 0.856, 0.8849], ["O", 0.1789, 0.1047, 0.9032], ["Ta", 0.0045, 0.8654, 0.6526], ["O", 0.9911, 0.4993, 0.9621], ["O", 0.7085, 0.2251, 0.8394], ["O", 0.1242, 0.4938, 0.9184], ["O", 0.9986, 0.1902, 0.917]]}, "structure_after_r2scan": {"lattice_angstrom": [[9.567, 5.524, 0.0], [-9.567, 5.524, 0.0], [0.0, 0.0, 47.148]], "sites_fractional": [["Ga", 0.0013, 0.5026, 0.5956], ["Ga", 0.17, 0.8369, 0.5931], ["Ga", 0.0054, 0.0037, 0.5933], ["Ga", 0.1723, 0.3355, 0.5948], ["Ga", 0.3381, 0.6691, 0.5933], ["Ga", 0.3363, 0.1706, 0.5981], ["Ga", 0.5043, 0.5018, 0.5948], ["Ga", 0.6705, 0.835, 0.5932], ["Ga", 0.4963, 0.9972, 0.596], ["Ga", 0.6698, 0.3327, 0.5954], ["Ga", 0.8386, 0.6689, 0.5949], ["Ga", 0.8369, 0.1693, 0.5967], ["N", 0.169, 0.6672, 0.5818], ["N", 0.3355, 0.0066, 0.5814], ["N", 0.1728, 0.1697, 0.5813], ["N", 0.3377, 0.5019, 0.5808], ["N", 0.5037, 0.8368, 0.5806], ["N", 0.5031, 0.3342, 0.5825], ["N", 0.6714, 0.6671, 0.581], ["N", 0.8375, 0.0046, 0.582], ["N", 0.6677, 0.1635, 0.5825], ["N", 0.8349, 0.5003, 0.5815], ["N", 0.0027, 0.8355, 0.5801], ["N", 0.0038, 0.3357, 0.5824], ["Ga", 0.1666, 0.6663, 0.5401], ["Ga", 0.3341, 0.0021, 0.5403], ["Ga", 0.1686, 0.1673, 0.5402], ["Ga", 0.3339, 0.5, 0.5399], ["Ga", 0.5005, 0.8345, 0.5398], ["Ga", 0.5, 0.3329, 0.5408], ["Ga", 0.6673, 0.6662, 0.54], ["Ga", 0.834, 0.0013, 0.5402], ["Ga", 0.6666, 0.1657, 0.5408], ["Ga", 0.8333, 0.5, 0.5403], ["Ga", 0.9999, 0.8333, 0.5395], ["Ga", 0.0005, 0.3335, 0.5407], ["N", 0.0, 0.5, 0.5264], ["N", 0.1667, 0.8333, 0.5264], ["N", 0.0, 0.0, 0.5264], ["N", 0.1667, 0.3333, 0.5264], ["N", 0.3333, 0.6667, 0.5264], ["N", 0.3333, 0.1667, 0.5264], ["N", 0.5, 0.5, 0.5264], ["N", 0.6667, 0.8333, 0.5264], ["N", 0.5, 0.0, 0.5264], ["N", 0.6667, 0.3333, 0.5264], ["N", 0.8333, 0.6667, 0.5264], ["N", 0.8333, 0.1667, 0.5264], ["Ga", 0.0, 0.5, 0.4849], ["Ga", 0.1667, 0.8333, 0.4849], ["Ga", 0.0, 0.0, 0.4849], ["Ga", 0.1667, 0.3333, 0.4849], ["Ga", 0.3333, 0.6667, 0.4849], ["Ga", 0.3333, 0.1667, 0.4849], ["Ga", 0.5, 0.5, 0.4849], ["Ga", 0.6667, 0.8333, 0.4849], ["Ga", 0.5, 0.0, 0.4849], ["Ga", 0.6667, 0.3333, 0.4849], ["Ga", 0.8333, 0.6667, 0.4849], ["Ga", 0.8333, 0.1667, 0.4849], ["N", 0.1667, 0.6667, 0.4714], ["N", 0.3333, 1.0, 0.4714], ["N", 0.1667, 0.1667, 0.4714], ["N", 0.3333, 0.5, 0.4714], ["N", 0.5, 0.8333, 0.4714], ["N", 0.5, 0.3333, 0.4714], ["N", 0.6667, 0.6667, 0.4714], ["N", 0.8333, 1.0, 0.4714], ["N", 0.6667, 0.1667, 0.4714], ["N", 0.8333, 0.5, 0.4714], ["N", 0.0, 0.8333, 0.4714], ["N", 1.0, 0.3333, 0.4714], ["Ga", 0.1667, 0.6667, 0.4298], ["Ga", 0.3333, 1.0, 0.4298], ["Ga", 0.1667, 0.1667, 0.4298], ["Ga", 0.3333, 0.5, 0.4298], ["Ga", 0.5, 0.8333, 0.4298], ["Ga", 0.5, 0.3333, 0.4298], ["Ga", 0.6667, 0.6667, 0.4298], ["Ga", 0.8333, 1.0, 0.4298], ["Ga", 0.6667, 0.1667, 0.4298], ["Ga", 0.8333, 0.5, 0.4298], ["Ga", 0.0, 0.8333, 0.4298], ["Ga", 1.0, 0.3333, 0.4298], ["N", 0.0, 0.5, 0.4163], ["N", 0.1667, 0.8333, 0.4163], ["N", 0.0, 0.0, 0.4163], ["N", 0.1667, 0.3333, 0.4163], ["N", 0.3333, 0.6667, 0.4163], ["N", 0.3333, 0.1667, 0.4163], ["N", 0.5, 0.5, 0.4163], ["N", 0.6667, 0.8333, 0.4163], ["N", 0.5, 0.0, 0.4163], ["N", 0.6667, 0.3333, 0.4163], ["N", 0.8333, 0.6667, 0.4163], ["N", 0.8333, 0.1667, 0.4163], ["Ga", 0.0, 0.5, 0.3748], ["Ga", 0.1667, 0.8333, 0.3748], ["Ga", 0.0, 0.0, 0.3748], ["Ga", 0.1667, 0.3333, 0.3748], ["Ga", 0.3333, 0.6667, 0.3748], ["Ga", 0.3333, 0.1667, 0.3748], ["Ga", 0.5, 0.5, 0.3748], ["Ga", 0.6667, 0.8333, 0.3748], ["Ga", 0.5, 0.0, 0.3748], ["Ga", 0.6667, 0.3333, 0.3748], ["Ga", 0.8333, 0.6667, 0.3748], ["Ga", 0.8333, 0.1667, 0.3748], ["N", 0.1667, 0.6667, 0.3612], ["N", 0.3333, 1.0, 0.3612], ["N", 0.1667, 0.1667, 0.3612], ["N", 0.3333, 0.5, 0.3612], ["N", 0.5, 0.8333, 0.3612], ["N", 0.5, 0.3333, 0.3612], ["N", 0.6667, 0.6667, 0.3612], ["N", 0.8333, 1.0, 0.3612], ["N", 0.6667, 0.1667, 0.3612], ["N", 0.8333, 0.5, 0.3612], ["N", 0.0, 0.8333, 0.3612], ["N", 1.0, 0.3333, 0.3612], ["H", 0.3333, 1.0, 0.3395], ["H", 0.1667, 0.1667, 0.3395], ["H", 0.3333, 0.5, 0.3395], ["H", 0.5, 0.8333, 0.3395], ["H", 0.6667, 0.6667, 0.3395], ["H", 0.6667, 0.1667, 0.3395], ["H", 0.8333, 0.5, 0.3395], ["H", 0.0, 0.8333, 0.3395], ["H", 1.0, 0.3333, 0.3395], ["Ga", 0.9957, 0.5021, 0.0023], ["Ga", 0.1633, 0.8315, 0.0016], ["Ga", 0.0003, 0.9989, 0.0003], ["Ga", 0.1608, 0.332, 0.0013], ["Ga", 0.3273, 0.6651, 0.9999], ["Ga", 0.3333, 0.1665, 0.9993], ["Ga", 0.4965, 0.5057, 0.9976], ["Ga", 0.6677, 0.8328, 0.0002], ["Ga", 0.4988, 0.9973, 0.0013], ["Ga", 0.6634, 0.3293, 0.9976], ["Ga", 0.8269, 0.6638, 0.9992], ["Ga", 0.8296, 0.1654, 0.0025], ["N", 0.1638, 0.6667, 0.0146], ["N", 0.3316, 0.9986, 0.0138], ["N", 0.1656, 0.1667, 0.0133], ["N", 0.3291, 0.499, 0.013], ["N", 0.4979, 0.8285, 0.0133], ["N", 0.4992, 0.3375, 0.0112], ["N", 0.6622, 0.6651, 0.0139], ["N", 0.8348, 0.0005, 0.0139], ["N", 0.6638, 0.1656, 0.0146], ["N", 0.8266, 0.4967, 0.0134], ["N", 0.9959, 0.8315, 0.0135], ["N", 0.9952, 0.3342, 0.0148], ["Ga", 0.1668, 0.6668, 0.0557], ["Ga", 0.3334, 0.0002, 0.0551], ["Ga", 0.1668, 0.1666, 0.0549], ["Ga", 0.3338, 0.5002, 0.0547], ["Ga", 0.5, 0.8325, 0.0549], ["Ga", 0.5006, 0.3348, 0.0538], ["Ga", 0.6658, 0.666, 0.0548], ["Ga", 0.8336, 0.9997, 0.0553], ["Ga", 0.6662, 0.1673, 0.0554], ["Ga", 0.8314, 0.4992, 0.0547], ["Ga", 0.9988, 0.8327, 0.055], ["Ga", 0.9995, 0.3336, 0.0558], ["N", 0.0, 0.5, 0.0687], ["N", 0.1667, 0.8333, 0.0687], ["N", 0.0, 0.0, 0.0687], ["N", 0.1667, 0.3333, 0.0687], ["N", 0.3333, 0.6667, 0.0687], ["N", 0.3333, 0.1667, 0.0687], ["N", 0.5, 0.5, 0.0687], ["N", 0.6667, 0.8333, 0.0687], ["N", 0.5, 0.0, 0.0687], ["N", 0.6667, 0.3333, 0.0687], ["N", 0.8333, 0.6667, 0.0687], ["N", 0.8333, 0.1667, 0.0687], ["Ga", 0.0, 0.5, 0.1102], ["Ga", 0.1667, 0.8333, 0.1102], ["Ga", 0.0, 0.0, 0.1102], ["Ga", 0.1667, 0.3333, 0.1102], ["Ga", 0.3333, 0.6667, 0.1102], ["Ga", 0.3333, 0.1667, 0.1102], ["Ga", 0.5, 0.5, 0.1102], ["Ga", 0.6667, 0.8333, 0.1102], ["Ga", 0.5, 0.0, 0.1102], ["Ga", 0.6667, 0.3333, 0.1102], ["Ga", 0.8333, 0.6667, 0.1102], ["Ga", 0.8333, 0.1667, 0.1102], ["N", 0.1667, 0.6667, 0.1237], ["N", 0.3333, 1.0, 0.1237], ["N", 0.1667, 0.1667, 0.1237], ["N", 0.3333, 0.5, 0.1237], ["N", 0.5, 0.8333, 0.1237], ["N", 0.5, 0.3333, 0.1237], ["N", 0.6667, 0.6667, 0.1237], ["N", 0.8333, 1.0, 0.1237], ["N", 0.6667, 0.1667, 0.1237], ["N", 0.8333, 0.5, 0.1237], ["N", 0.0, 0.8333, 0.1237], ["N", 1.0, 0.3333, 0.1237], ["Ga", 0.1667, 0.6667, 0.1653], ["Ga", 0.3333, 1.0, 0.1653], ["Ga", 0.1667, 0.1667, 0.1653], ["Ga", 0.3333, 0.5, 0.1653], ["Ga", 0.5, 0.8333, 0.1653], ["Ga", 0.5, 0.3333, 0.1653], ["Ga", 0.6667, 0.6667, 0.1653], ["Ga", 0.8333, 1.0, 0.1653], ["Ga", 0.6667, 0.1667, 0.1653], ["Ga", 0.8333, 0.5, 0.1653], ["Ga", 0.0, 0.8333, 0.1653], ["Ga", 1.0, 0.3333, 0.1653], ["N", 0.0, 0.5, 0.1788], ["N", 0.1667, 0.8333, 0.1788], ["N", 0.0, 0.0, 0.1788], ["N", 0.1667, 0.3333, 0.1788], ["N", 0.3333, 0.6667, 0.1788], ["N", 0.3333, 0.1667, 0.1788], ["N", 0.5, 0.5, 0.1788], ["N", 0.6667, 0.8333, 0.1788], ["N", 0.5, 0.0, 0.1788], ["N", 0.6667, 0.3333, 0.1788], ["N", 0.8333, 0.6667, 0.1788], ["N", 0.8333, 0.1667, 0.1788], ["Ga", 0.0, 0.5, 0.2203], ["Ga", 0.1667, 0.8333, 0.2203], ["Ga", 0.0, 0.0, 0.2203], ["Ga", 0.1667, 0.3333, 0.2203], ["Ga", 0.3333, 0.6667, 0.2203], ["Ga", 0.3333, 0.1667, 0.2203], ["Ga", 0.5, 0.5, 0.2203], ["Ga", 0.6667, 0.8333, 0.2203], ["Ga", 0.5, 0.0, 0.2203], ["Ga", 0.6667, 0.3333, 0.2203], ["Ga", 0.8333, 0.6667, 0.2203], ["Ga", 0.8333, 0.1667, 0.2203], ["N", 0.1667, 0.6667, 0.2339], ["N", 0.3333, 1.0, 0.2339], ["N", 0.1667, 0.1667, 0.2339], ["N", 0.3333, 0.5, 0.2339], ["N", 0.5, 0.8333, 0.2339], ["N", 0.5, 0.3333, 0.2339], ["N", 0.6667, 0.6667, 0.2339], ["N", 0.8333, 1.0, 0.2339], ["N", 0.6667, 0.1667, 0.2339], ["N", 0.8333, 0.5, 0.2339], ["N", 0.0, 0.8333, 0.2339], ["N", 1.0, 0.3333, 0.2339], ["H", 0.3333, 1.0, 0.2556], ["H", 0.1667, 0.1667, 0.2556], ["H", 0.3333, 0.5, 0.2556], ["H", 0.5, 0.8333, 0.2556], ["H", 0.6667, 0.6667, 0.2556], ["H", 0.6667, 0.1667, 0.2556], ["H", 0.8333, 0.5, 0.2556], ["H", 0.0, 0.8333, 0.2556], ["H", 1.0, 0.3333, 0.2556], ["Sn", 0.079, 0.0922, 0.7861], ["O", 0.4409, 0.056, 0.6844], ["O", 0.9764, 0.638, 0.9128], ["O", 0.358, 0.1979, 0.6382], ["O", 0.0771, 0.7354, 0.8044], ["Sn", 0.2412, 0.5647, 0.7008], ["Ta", 0.6196, 0.128, 0.9364], ["O", 0.1493, 0.8229, 0.9619], ["O", 0.196, 0.5379, 0.8348], ["O", 0.036, 0.1297, 0.7485], ["O", 0.6965, 0.5475, 0.9062], ["O", 0.4809, 0.0746, 0.9096], ["Ta", 0.9913, 0.3533, 0.9418], ["O", 0.1618, 0.579, 0.7768], ["O", 0.7626, 0.7798, 0.7368], ["O", 0.979, 0.4924, 0.6348], ["Ta", 0.0497, 0.8389, 0.8327], ["O", 0.3523, 0.5082, 0.6771], ["O", 0.8512, 0.0871, 0.7059], ["O", 0.5611, 0.1847, 0.8082], ["O", 0.664, 0.9734, 0.8098], ["O", 0.3667, 0.6769, 0.6321], ["O", 0.686, 0.3198, 0.6341], ["O", 0.2863, 0.6579, 0.9612], ["O", 0.8771, 0.4227, 0.8009], ["Ta", 0.8818, 0.3422, 0.6587], ["O", 0.2914, 0.411, 0.7946], ["O", 0.5009, 0.8839, 0.8636], ["O", 0.4943, 0.5584, 0.9589], ["O", 0.023, 0.005, 0.6323], ["O", 0.6553, 0.7512, 0.8527], ["Sn", 0.1826, 0.0072, 0.939], ["Ta", 0.8345, 0.572, 0.8807], ["Ta", 0.2965, 0.3159, 0.664], ["O", 0.4432, 0.0755, 0.8542], ["Sn", 0.2448, 0.711, 0.8127], ["O", 0.0531, 0.2942, 0.865], ["Ta", 0.7051, 0.3798, 0.8158], ["O", 0.8557, 0.582, 0.7505], ["O", 0.7372, 0.3064, 0.6845], ["Sn", 0.6859, 0.673, 0.9364], ["O", 0.8757, 0.6947, 0.633], ["Sn", 0.7575, 0.8826, 0.7035], ["O", 0.1937, 0.8772, 0.9112], ["O", 0.0368, 0.3983, 0.6878], ["Sn", 0.9635, 0.4952, 0.7635], ["O", 0.42, 0.692, 0.7971], ["O", 0.6518, 0.2808, 0.96], ["Sn", 0.3452, 0.9097, 0.8824], ["Sn", 0.5466, 0.2406, 0.6658], ["Sn", 0.3364, 0.549, 0.7621], ["O", 0.5194, 0.9913, 0.9632], ["Sn", 0.8558, 0.0124, 0.9382], ["O", 0.7181, 0.7251, 0.7918], ["Ta", 0.179, 0.2638, 0.8909], ["O", 0.9165, 0.4638, 0.8723], ["O", 0.3546, 0.6841, 0.7326], ["O", 0.8772, 0.841, 0.6814], ["O", 0.1994, 0.3295, 0.6329], ["O", 0.2012, 0.7956, 0.8516], ["Sn", 0.3605, 0.5924, 0.9301], ["O", 0.973, 0.9115, 0.8056], ["Ta", 0.308, 0.9, 0.6633], ["O", 0.8096, 0.6446, 0.9614], ["Ta", 0.7003, 0.6194, 0.7599], ["O", 0.1242, 0.3377, 0.9634], ["Ta", 0.1374, 0.688, 0.9319], ["O", 0.3914, 0.9165, 0.8085], ["O", 0.2058, 0.4111, 0.7316], ["O", 0.2717, 0.1281, 0.7849], ["O", 0.6601, 0.8122, 0.6317], ["O", 0.6494, 0.4579, 0.7886], ["Ta", 0.1875, 0.3681, 0.8277], ["O", 0.164, 0.8419, 0.6319], ["O", 0.2819, 0.3168, 0.8551], ["O", 0.837, 0.1646, 0.9623], ["O", 0.5126, 0.5405, 0.7519], ["O", 0.5428, 0.6972, 0.9108], ["O", 0.8138, 0.2831, 0.9163], ["O", 0.9397, 0.3324, 0.7421], ["O", 0.7092, 0.481, 0.8481], ["O", 0.4602, 0.3386, 0.6838], ["O", 0.1554, 0.914, 0.6798], ["Ta", 0.6008, 0.0522, 0.8368], ["O", 0.265, 0.7296, 0.6799], ["Sn", 0.3521, 0.0726, 0.8155], ["O", 0.8527, 0.1925, 0.6365], ["O", 0.5732, 0.7714, 0.6871], ["Ta", 0.5092, 0.6729, 0.6512], ["O", 0.3299, 0.1517, 0.9609], ["O", 0.0149, 0.0047, 0.9593], ["O", 0.1483, 0.2273, 0.6903], ["O", 0.0351, 0.2086, 0.8109], ["O", 0.5064, 0.5142, 0.6346], ["Sn", 0.6059, 0.7744, 0.8147], ["Ta", 0.0229, 0.2431, 0.7197], ["O", 0.9214, 0.7483, 0.8624], ["O", 0.3056, 0.4096, 0.9121], ["O", 0.6867, 0.0045, 0.9186], ["Sn", 0.8678, 0.2658, 0.8759], ["O", 0.7147, 0.8458, 0.9621], ["O", 0.7527, 0.0589, 0.8646], ["O", 0.4477, 0.9684, 0.6335], ["O", 0.816, 0.8591, 0.9095], ["O", 0.1859, 0.0239, 0.8406], ["O", 0.3081, 0.7391, 0.9092], ["Sn", 0.6589, 0.8667, 0.8854], ["O", 0.1785, 0.1066, 0.9036], ["Ta", 0.0018, 0.8558, 0.6531], ["O", 0.9945, 0.506, 0.9622], ["O", 0.7398, 0.2458, 0.8432], ["O", 0.1235, 0.4977, 0.9184], ["O", 0.998, 0.1985, 0.9151]]}, "definitions": "The barrier for holes is the channel's valence edge less the insulator's, and that for electrons is the insulator's conduction edge less the channel's. By our own rule, the glass's valence edge passes over one filled level for every 20 anions, which in oxides usually puts it 0.2 to 0.7 eV under the highest, and with nitrogen can put it further. Its conduction edge passes over up to as many empty levels that are spread over fewer than ten atoms.", "run_times": ["r²SCAN and HSE06 on the channel's crystal (4 atoms): 11 s on 16 vCPUs (Intel Xeon).", "melt, quench and vibrations of the glass with PET-MAD, 6 runs (104 atoms): 1,680 to 3,561 s each on 4 vCPUs (AMD EPYC).", "r²SCAN relaxation of the glass in the DFT code, 6 runs (104 atoms): 320 to 1,345 s each on 16 vCPUs (Intel Xeon).", "levels of the glass in the DFT code, once with HSE06 and twice with dielectric-dependent PBE0, 6 runs (104 atoms): 347 to 1,735 s each on 16 vCPUs (Intel Xeon).", "melt and quench of the insulator on the channel with PET-MAD, 10 runs (281 atoms): 1,075 to 1,643 s each on 16 vCPUs (AMD EPYC).", "r²SCAN relaxation of the stack in the DFT code, 10 runs (371 atoms): 473 to 1,008 s each on 16 vCPUs (Intel Xeon)."]}